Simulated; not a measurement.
{"fragment": "HCl", "formula": "HCl", "covered_by": "Cl*, 10 in the cell, or 8.7 a nm²", "face": "NiSi₂(111)", "about": "Part of a network of reactions for the thermal atomic layer deposition of NiSi2 on itself. The slab was cut from the crystal at rev-vdW-DF2's lattice (a = 5.437 Å), and is 10.9 Å thick, with its lowest 50% of atoms held and Si outermost. In rev-vdW-DF2 it had the lowest surface energy of 18 endings of 9 low-index faces that aren't polar, each in its smallest cell, at chemical potentials midway between those of the film's equilibria with its two neighbouring solids. In rev-vdW-DF2's tests of this slab with Cl, CO and an adatom, a finer k-mesh than the energies' moved an energy of adsorption by up to 0.02 eV (2.5%), a wider cell (where the site was the same) by 0.009 eV (1.1%), and more held layers by 0.01 eV (1.2%), where the percentages are of those energies' mean size.", "method": "Plane-wave PAW DFT in our DFT code. rev-vdW-DF2 made the structures and vibrations, from starts that learned potentials proposed, and r²SCAN+rVV10, optB88-vdW and RPBE are single points on those structures. optB88-vdW is close kin to rev-vdW-DF2, so their agreement shows little. RPBE has no dispersion, so it binds large fragments too weakly, to the slab and to each other. A star marks what is adsorbed. Energies are electronic, with no zero-point energy unless they say so. PET-MAD ran with D3 dispersion. The slab is Ni36Si72, with its lowest 54 atoms held, in a cell of 1.15 nm² by 30 Å, with a dipole correction. Its k-mesh is 2×2 shifted for structures and 3×3 shifted for energies, which are extrapolated from a Gaussian smearing of 0.2 eV. Each energy had a search for lower electronic states. rev-vdW-DF2's also tested for a magnet, and the other methods have spin only where it found one. In a bond or a structure the slab's atoms are marked (s) and the layer's (l), and z is from the slab's highest atom under the layer alone. Atoms count as bonded within 1.22 times the sum of their covalent radii plus 0.1 Å, and hollows of different stacking aren't told apart. Wavenumbers are with the slab held still, so by the reduced mass the stretch of a bond to one of its atoms is too low, by up to about half where that atom is much the lighter. The layer is held still too, so the stretch of a heavy atom's bond to one of its light atoms can be several times too low. The layer's copies are spectators, and whatever the equation names is added to them. Every structure has that same count, which stay whole on the slab but are arranged anew, and its energy is taken against the layer alone, as its own search arranged it, which needn't be the lowest way. What is added can squeeze the spectators into the rest of a small cell, which can cost more than on a wide face at this coverage. Only a metal atom that is added, bare or in a complex, may bond to spectators, and not if one of its ligands is their like. Any other bond to one counts as another species, and so as another step. Whether such a layer would form, or last at a process's temperature, isn't tested here.", "the_layer_alone_in_rev-vdW-DF2": {"copies_by_their_bonds": {"Cl to 1 Si": 9, "Cl to 1 Ni and 1 Si": 1}, "it_rebuilds_the_face": "It moves atoms of the slab by up to about 1.0 Å."}, "known_errors": ["Against 9 binding energies of H, O and small molecules on Ru, Rh and Ir, derived from measurements, the mean absolute error was 0.33 eV (29% of the mean size) in rev-vdW-DF2, 0.49 (43%) in r²SCAN+rVV10, 0.33 (29%) in optB88-vdW and 0.29 (25%) in RPBE. In rev-vdW-DF2, all of them were too strong. RPBE's error is mostly that of NH₃ and two alkanes, which it binds too weakly or not at all. In rev-vdW-DF2, 7 differences between them of over 0.2 eV (0.61 on average) were 25% off, and 100% had the right sign. So rev-vdW-DF2 missed our pass mark (0.2 eV and 25%, with differences under 50% off and 85% right in sign). Trends between faces are barely tested. No measured case had a halogen, a precursor or a large ligand, or was on Mo or a compound.", "That check is of clean faces. Among spectators only two values were checked, water's binding among O on Ru and CO's barrier to burning among O on Rh (with 0.44 of a layer, against the measured 0.5), and the mean absolute error was 0.18 eV (20% of the mean size) in rev-vdW-DF2, 0.33 (37%) in r²SCAN+rVV10, 0.18 (21%) in optB88-vdW and 0.27 (30%) in RPBE. These are too few for a pass.", "A lower arrangement may exist. A fragment that is no step's reactant has seldom had such a start.", "Of 161 random states and tops on covered faces, a search twice as long from another seed found one lower by over 0.1 eV for 29 (18%), by 1.12 eV at most, and only a higher one for 25. It found one for 1 of the 2 that had none.", "In 14 random cases with no spin in the narrower cells, VASP's r²SCAN+rVV10 gave the saddles' heights over their two ends within 0.008 eV of this program's on average (1.0% of their mean size), and 0.04 eV at worst."], "search": "The learned potential PET-MAD relaxed 121 starts, and then 64 changes to the lowest. Some were set aside, as it broke up (1 start); a spectator rose out of contact with the slab (1 start). Another learned potential relaxed the lowest again. DFT relaxed 5 of the proposed structures.", "reaction": "HCl(g) → HCl*", "its_energy_eV": {"covered": {"rev-vdW-DF2": -0.17, "r²SCAN+rVV10": -0.2, "optB88-vdW": -0.22, "RPBE": 0.05, "range": "0.27 eV, 169% of their mean size (0.05 eV without RPBE)", "signs": "differ, but only by RPBE's"}, "clean": {"rev-vdW-DF2": -0.2, "r²SCAN+rVV10": -0.2, "optB88-vdW": -0.23, "RPBE": 0.01}}, "rise_from_the_clean_face_eV": {"rev-vdW-DF2": 0.03, "r²SCAN+rVV10": 0.0, "optB88-vdW": 0.01, "RPBE": 0.03, "range": "0.03 eV, of values near zero (0.03 eV without RPBE)", "signs": "too near zero to tell"}, "in_rev-vdW-DF2": {"bonded": "it lies clear of the slab", "bonded_on_the_clean_face": "no bond to the slab", "bonds_to_the_slab_Å": "none, and the nearest contact is 4.16 Å", "own_bonds_Å": {"Cl1–H2": 1.29}, "bader_charge_e": -0.01, "bader_charges_e": {"Cl1": -0.29, "H2": 0.28}, "work_function_eV": {"the_layer_alone": 5.73, "with_it": 6.05}, "wavenumbers_cm-1": "27 31 52 139 154 2793", "to_the_nearest_spectators_Å": ["H2–Cl(l) 2.64", "Cl1–Cl(l) 3.75", "Cl1–Cl(l) 3.81"], "structure_Å": "Cl1 0.00 0.00 4.40; H2 -0.39 -0.19 3.18; Cl(l) -2.27 -0.87 1.45; Cl(l) 0.00 2.30 1.44; Cl(l) 2.23 -0.85 1.43"}, "notes_on_the_results": {"doubts": ["HCl*, with the layer, moves an atom of the slab by about 1.03 Å, so it doesn't simply lie on the face as that was cut."]}, "run_times": ["a search for a fragment's layers with the learned potential PET-MAD (126 atoms): 3,204 s on 16 vCPUs (AMD EPYC).", "anneals by molecular dynamics, and relaxations with a learned potential, and not DFT (118 atoms): 46 s on one shared H100.", "relaxations with a learned potential, and not DFT, 2 runs (118 to 120 atoms): 1 s each on one shared H100.", "rev-vdW-DF2 relaxation of a slab in our DFT code, 8 runs (118 to 120 atoms): 68 to 382 s each on 16 vCPUs (AMD EPYC, Intel Xeon).", "rev-vdW-DF2 single point on a slab in our DFT code, with a search for lower electronic states, 4 runs (118 to 120 atoms): 28 to 835 s each on 16 vCPUs (AMD EPYC, Intel Xeon).", "a search for a fragment's poses with the learned potential PET-MAD (110 atoms): 308 s on 16 vCPUs (AMD EPYC).", "a search for a fragment's poses among spectators with the learned potential PET-MAD (120 atoms): 730 s on 16 vCPUs (Intel Xeon).", "r²SCAN+rVV10 single point on a slab in our DFT code, with a search for lower electronic states, 2 runs (118 to 120 atoms): 202 to 213 s each on 16 vCPUs (AMD EPYC).", "optB88-vdW single point on a slab in our DFT code, with a search for lower electronic states, 2 runs (118 to 120 atoms): 100 to 157 s each on 16 vCPUs (Intel Xeon).", "RPBE single point on a slab in our DFT code, with a search for lower electronic states, 2 runs (118 to 120 atoms): 67 to 73 s each on 16 vCPUs (AMD EPYC, Intel Xeon).", "rev-vdW-DF2 force constants of an adsorbate by finite differences in our DFT code (120 atoms): 216 s on 16 vCPUs (AMD EPYC)."]}